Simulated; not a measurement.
{"formula": "RbKNaBP2", "space_group": "C2/m", "property": "orbital make-up of the electronic states", "method": {"name": "r²SCAN+rVV10, with Löwdin's projections of the states", "program": "our DFT code", "known_error": "In our tests on 61 crystals, our DFT code and VASP agreed within 0.05 eV on a centre and 1 point on a share nine times in ten, but another choice of orbitals often changes a share by 10 to 60% of itself, and typically moves a centre by 0.1 eV, or by 0.3 for an early metal's d and 0.7 for a metal's p."}, "notes": ["Our DFT code projects the states on free atoms' orbitals, made orthogonal by Löwdin's method, and our own script averages over energy, so counts and shares are approximate.", "A shell's centre is the mean energy of the middle 80% of its filled states, over all its element's atoms, and its marks are the means around their 10% and 90% points. Its count includes its share of the bonds, so a formally empty shell has one too.", "Energies are from the valence-band top, and states are counted down to −17 eV. A shell may have gaps between its marks, so its centre is a mean and needn't be a level. Weight in a distant band can pull a mark far out, and the centre too.", "The shares of the highest filled and the lowest empty state are means over any states that are degenerate with them. Those within 0.3 eV can differ, since a flatter band nearby can outweigh that state.", "These states are calculated without spin–orbit coupling, which would split Rb 4p.", "The remaining notes are on the crystal's structure and ground state.", "The gap in r²SCAN+rVV10 is typically 20 to 30% too narrow, by our tests."], "caution": "Some of these results are doubtful; see the notes after them.", "structure": {"cell": {"a": 12.359, "b": 5.107, "c": 11.947, "beta": 119.1}, "sites": [["Rb", "4i", 0.1635, 0, 0.6818], ["K", "4i", 0.4167, 0, 0.0927], ["Na", "4i", 0.1649, 0, 0.3671], ["B", "2a", 0, 0, 0], ["B", "2d", 0, 0.5, 0.5], ["P", "4i", 0.1571, 0, 0.1218], ["P", "4i", 0.4185, 0, 0.5877]], "relaxed_in": "r²SCAN+rVV10", "starting_structure": "a calculated one from the Open Quantum Materials Database"}, "values": {"filled_shells": {"Rb 4p": {"electrons_per_atom": 6.0, "centre_eV": -11.64, "lower_mark_eV": -11.8, "upper_mark_eV": -11.3}, "K 3p": {"electrons_per_atom": 6.0, "centre_eV": -14.05, "lower_mark_eV": -14.2, "upper_mark_eV": -14.0}, "B 2p": {"electrons_per_atom": 2.5, "centre_eV": null, "lower_mark_eV": null, "upper_mark_eV": -1.9}, "P 3p": {"electrons_per_atom": 4.2, "centre_eV": -1.77, "lower_mark_eV": -4.1, "upper_mark_eV": -0.3}}, "shares_within_0.3_eV_of_the_valence_band_top_percent": {"P 3p": 94, "the rest": 5}, "shares_within_0.3_eV_of_the_conduction_band_bottom_percent": {"B 2p": 37, "P 3p": 13, "the rest": 50}, "shares_of_the_highest_filled_state_percent": {"P 3p": 97, "the rest": 3}, "shares_of_the_lowest_empty_state_percent": {"B 2p": 46, "P 3p": 12, "the rest": 42}}, "ground_state": {"method": "r²SCAN+rVV10", "program": "our DFT code", "energy_above_hull_meV_per_atom": 0, "magnetic_order": "none"}, "notes_on_the_results": {"notes": ["Part of B 2p lies far down, among the s bands, which pull its lower mark down to −9.7 eV, and can pull its centre too, which comes out at −3.95 eV, so neither is given as a value.", "The highest energy at which Rb 4p holds most of the states is −11.50 eV, and the next band begins 0.50 eV above that. The highest energy at which K 3p holds most of the states is −13.95 eV, and the next band begins 2.00 eV above that.", "The rest of the states lies in shells that aren't named, such as most elements' outer s, or in no orbital, as between the atoms. At the conduction-band bottom it is so large that the named shells are a poor description. Most metals' empty p shells aren't projected on, so their neighbours' counts and shares take in part of that weight."]}, "run_times": {"this_property": ["Our DFT code, r²SCAN+rVV10 single point with density of states (12 atoms, 6×6×6 k-mesh, 12×12×12 k-mesh for the density of states): 87 s on 16 vCPUs (Intel Xeon)."]}}